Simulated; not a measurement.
{"material": "BiTeCl on In₂Se₃-oct", "family": "stacked monolayers of unlike semiconductors", "design": {"first": "In2Se3-oct", "second": "BiTeCl"}, "what": "The band offsets of one monolayer on another. The barrier for an electron is the second sheet's conduction edge less the first's, and for a hole the first's valence edge less the second's. Where a sheet's two faces are of different elements, the one named last faces the other sheet. A polar sheet's free structure may be given either way up. No sheet's stability was tested. Structures are Cartesian, in Å.", "method": "The programs are VASP 6.6.1 (our patched build r9) and our DFT code, both without spin polarisation. Each free sheet is relaxed in r²SCAN+rVV10 in VASP, within its structure type, after a rough relaxation in PBEsol. Its band edges against the vacuum are from HSE06 in VASP, plus a shift by spin–orbit coupling. Its r²SCAN edges, which are given for comparison, are also VASP's, without the coupling. For In₂Se₃-oct, the spin–orbit shift is from r²SCAN in VASP. The rise in the vacuum level across In₂Se₃-oct is from HSE06 in VASP, without the coupling. For BiTeCl, the spin–orbit shift is the difference between HSE06's bands with and without the coupling, in our DFT code. That sheet's bands are then interpolated onto a finer k-mesh, with the help of r²SCAN's bands with the coupling, also from our DFT code. The rise in the vacuum level across BiTeCl is from HSE06 in VASP, plus what the coupling adds to it in our DFT code's HSE06. A slightly strained common cell gives the spacing, the binding and the dipole that joining makes, which is added to the offsets. The stack is relaxed in r²SCAN+rVV10 in VASP, with no dipole correction, and then in our DFT code, with a dipole correction, to forces of 0.03 eV/Å. Its binding and dipole are from single points in r²SCAN+rVV10 in our DFT code, with a dipole correction and without spin–orbit coupling. The common cell stands for a twisted or incommensurate stack, on which the spacing and binding depend. The sheets' mixing of states and screening of each other are left out, as are excitons, and an alloy is one ordered cell. The check against measurements used only VASP, with spin–orbit shifts from r²SCAN, so the steps in our DFT code are untested against measurement.", "check_against_measurements": {"summary": "No barrier for electrons was scored against a measurement in this family. Five between dichalcogenides of Mo, W or Pt were missed by 0.07 eV on average (Baranowski 2017, Li 2021, Catanzaro 2023, Zhao 2024, Zhang 2025). The one that was found for another sheet, from MoS₂ into BN, is converted from two measurements for holes that disagree (Xing 2020, Huberich 2026), and the calculation is 1.3 eV under their mean. The barrier for holes failed its check, mostly through doubtful measurements that it missed by up to 2.8 eV, as from WSe₂ into SnS₂ (Zribi 2019). It was 0.4 to 0.5 eV too small into BN from three dichalcogenides (Ulstrup 2019, Sushko 2020, Magorrian 2022), and 0.4 too large from MoSe₂ into PbI₂ (Xiao 2020). From WS₂ into GaS it is 0.97 eV, against 0.58 for stoichiometric GaS and 0.92 for a sulphur-poor film (Lu 2021). The least change below is a guess from those misses. No binding energy was checked.", "properties": {"barrier for electrons": {"bar": "unchecked", "least_change_taken_as_resolved": "0.6 eV"}}, "failed": {"barrier for holes": "an error in a change of 1.12 eV, against a bar of 0.35 and 1.07 for predicting no change, mostly through three doubtful measurements among nine"}}, "caution": "Some of these results are doubtful; see the notes after them.", "first": {"name": "In2Se3-oct", "formula": "In2Se3", "structure_type": "the polar α form, whose octahedral In is nearer the other sheet for oct, and whose tetrahedral In for tet", "edges_against_the_facing_vacuum_eV": {"r2SCAN": {"valence": -6.705, "conduction": -5.499}, "HSE06": {"valence": -6.989, "conduction": -5.432}, "HSE06_with_spin_orbit_shift": {"valence": -6.934, "conduction": -5.43}}, "edges_in_this_cell's_zone": ["Γ", "Γ"], "gap_eV": 1.504, "least_direct_gap_eV": 1.504, "vacuum_rise_from_far_to_facing_side_eV": 1.433, "before_relaxing": {"symbols": ["Se", "In", "Se", "In", "Se"], "cell": [[4.0348, 0.0, 0.0], [-2.0174, 3.494239, 0.0], [0.0, 0.0, 20.217328]], "positions": [[0.0, 0.0, 7.0], [0.0, 2.329493, 8.199109], [0.0, 2.329493, 10.819109], [2.0174, 1.164746, 12.018218], [0.0, 0.0, 13.217328]]}, "relaxed": {"symbols": ["Se", "In", "Se", "In", "Se"], "cell": [[4.032916, 0.0, 0.0], [-2.016458, 3.492607, 0.0], [0.0, 0.0, 20.744168]], "positions": [[0.0, 0.0, 7.0], [-0.0, 2.328405, 8.237844], [-0.0, 2.328405, 10.748834], [2.016458, 1.164202, 12.42927], [0.0, 0.0, 13.744168]]}}, "second": {"name": "BiTeCl", "formula": "BiTeCl", "structure_type": "octahedra, like CdI₂", "edges_against_the_facing_vacuum_eV": {"r2SCAN": {"valence": -7.133, "conduction": -4.96}, "HSE06": {"valence": -7.416, "conduction": -4.944}, "HSE06_with_spin_orbit_shift": {"valence": -7.183, "conduction": -5.846}}, "edges_in_this_cell's_zone": ["Γ", "Γ"], "gap_eV": 1.337, "least_direct_gap_eV": 1.337, "vacuum_rise_from_far_to_facing_side_eV": 1.3, "before_relaxing": {"symbols": ["Cl", "Bi", "Te"], "cell": [[3.7752, 0.0, 0.0], [-1.8876, 3.269419, 0.0], [0.0, 0.0, 17.550974]], "positions": [[0.0, 2.179613, 7.0], [0.0, 0.0, 8.489593], [1.8876, 1.089806, 10.550974]]}, "relaxed": {"symbols": ["Cl", "Bi", "Te"], "cell": [[4.247868, 0.0, 0.0], [-2.123934, 3.678762, 0.0], [0.0, 0.0, 17.38931]], "positions": [[-0.0, 2.452508, 7.0], [-0.0, 0.0, 8.623537], [2.123934, 1.226254, 10.38931]]}}, "alignment": "type II, with electrons in BiTeCl and holes in In₂Se₃-oct, 1.05 eV apart", "barriers_from_first_into_second_eV": {"electron": -0.456, "hole": 0.288}, "stack": {"principal_strains": [[0.006, 0.006], [-0.0059, -0.0059]], "spacing_A": 3.264, "rigid_binding_meV_per_A2": 10.32, "rise_of_second_sheet_by_the_dipole_eV": -0.039, "before_relaxing": {"symbols": ["Se", "In", "Se", "In", "Se", "Se", "In", "Se", "In", "Se", "Se", "In", "Se", "In", "Se", "Se", "In", "Se", "In", "Se", "Se", "In", "Se", "In", "Se", "Se", "In", "Se", "In", "Se", "Se", "In", "Se", "In", "Se", "Se", "In", "Se", "In", "Se", "Se", "In", "Se", "In", "Se", "Se", "In", "Se", "In", "Se", "Se", "In", "Se", "In", "Se", "Se", "In", "Se", "In", "Se", "Se", "In", "Se", "In", "Se", "Cl", "Bi", "Te", "Cl", "Bi", "Te", "Cl", "Bi", "Te", "Cl", "Bi", "Te", "Cl", "Bi", "Te", "Cl", "Bi", "Te", "Cl", "Bi", "Te", "Cl", "Bi", "Te", "Cl", "Bi", "Te", "Cl", "Bi", "Te", "Cl", "Bi", "Te", "Cl", "Bi", "Te"], "cell": [[14.628225, 0.0, 0.0], [-7.31411, 12.668414, 0.0], [0.0, 0.0, 27.409478]], "positions": [[-3.375742, 11.693921, 7.0], [-1.68787, 10.069765, 8.237844], [-1.68787, 10.069765, 10.748834], [-3.938367, 9.420103, 12.42927], [-3.375742, 11.693921, 13.744168], [0.562626, 10.719428, 7.0], [2.250498, 9.095272, 8.237844], [2.250498, 9.095272, 10.748834], [1e-06, 8.44561, 12.42927], [0.562626, 10.719428, 13.744168], [4.500994, 9.744934, 7.0], [6.188866, 8.120778, 8.237844], [6.188866, 8.120778, 10.748834], [3.938369, 7.471116, 12.42927], [4.500994, 9.744934, 13.744168], [8.439362, 8.770441, 7.0], [10.127234, 7.146285, 8.237844], [10.127234, 7.146285, 10.748834], [7.876737, 6.496623, 12.42927], [8.439362, 8.770441, 13.744168], [-2.250495, 7.795947, 7.0], [-0.562623, 6.171791, 8.237844], [-0.562623, 6.171791, 10.748834], [-2.81312, 5.52213, 12.42927], [-2.250495, 7.795947, 13.744168], [1.687873, 6.821454, 7.0], [3.375745, 5.197298, 8.237844], [3.375745, 5.197298, 10.748834], [1.125248, 4.547636, 12.42927], [1.687873, 6.821454, 13.744168], [5.626241, 5.846961, 7.0], [7.314113, 4.222805, 8.237844], [7.314113, 4.222805, 10.748834], [5.063616, 3.573143, 12.42927], [5.626241, 5.846961, 13.744168], [9.564609, 4.872467, 7.0], [11.252481, 3.248311, 8.237844], [11.252481, 3.248311, 10.748834], [9.001984, 2.598649, 12.42927], [9.564609, 4.872467, 13.744168], [-1.125247, 3.897974, 7.0], [0.562625, 2.273818, 8.237844], [0.562625, 2.273818, 10.748834], [12.940352, 1.624156, 12.42927], [-1.125247, 3.897974, 13.744168], [2.813121, 2.92348, 7.0], [4.500993, 1.299324, 8.237844], [4.500993, 1.299324, 10.748834], [2.250496, 0.649663, 12.42927], [2.813121, 2.92348, 13.744168], [6.751489, 1.948987, 7.0], [8.439361, 0.324831, 8.237844], [8.439361, 0.324831, 10.748834], [-1.125246, 12.343584, 12.42927], [6.751489, 1.948987, 13.744168], [10.689857, 0.974493, 7.0], [5.063618, 12.018752, 8.237844], [5.063618, 12.018752, 10.748834], [2.813122, 11.36909, 12.42927], [10.689857, 0.974493, 13.744168], [0.0, 0.0, 7.0], [-5.626238, 11.044259, 8.237844], [-5.626238, 11.044259, 10.748834], [6.75149, 10.394597, 12.42927], [0.0, 0.0, 13.744168], [10.06215, 0.17, 17.020168], [11.281169, 2.281402, 18.643705], [8.843131, 2.281402, 20.409478], [6.405094, 6.504207, 17.020168], [7.624114, 8.61561, 18.643705], [5.186076, 8.61561, 20.409478], [6.405094, 2.281402, 17.020168], [7.624113, 4.392805, 18.643705], [5.186075, 4.392805, 20.409478], [-0.909017, 10.727012, 17.020168], [7.624112, 0.17, 18.643705], [5.186075, 0.17, 20.409478], [2.748039, 8.61561, 17.020168], [3.967058, 10.727012, 18.643705], [1.52902, 10.727012, 20.409478], [2.748038, 4.392805, 17.020168], [3.967057, 6.504207, 18.643705], [1.52902, 6.504207, 20.409478], [2.748037, 0.17, 17.020168], [3.967056, 2.281402, 18.643705], [1.529019, 2.281402, 20.409478], [-0.909018, 6.504207, 17.020168], [0.310001, 8.61561, 18.643705], [-2.128036, 8.61561, 20.409478], [-0.909018, 2.281402, 17.020168], [0.310001, 4.392805, 18.643705], [-2.128037, 4.392805, 20.409478], [6.405095, 10.727012, 17.020168], [0.31, 0.17, 18.643705], [12.500187, 0.17, 20.409478], [-4.566074, 8.61561, 17.020168], [-3.347055, 10.727012, 18.643705], [-5.785092, 10.727012, 20.409478], [10.06215, 4.392805, 17.020168], [-3.347055, 6.504207, 18.643705], [8.843132, 6.504207, 20.409478]]}, "relaxed": {"symbols": ["Se", "In", "Se", "In", "Se", "Se", "In", "Se", "In", "Se", "Se", "In", "Se", "In", "Se", "Se", "In", "Se", "In", "Se", "Se", "In", "Se", "In", "Se", "Se", "In", "Se", "In", "Se", "Se", "In", "Se", "In", "Se", "Se", "In", "Se", "In", "Se", "Se", "In", "Se", "In", "Se", "Se", "In", "Se", "In", "Se", "Se", "In", "Se", "In", "Se", "Se", "In", "Se", "In", "Se", "Se", "In", "Se", "In", "Se", "Cl", "Bi", "Te", "Cl", "Bi", "Te", "Cl", "Bi", "Te", "Cl", "Bi", "Te", "Cl", "Bi", "Te", "Cl", "Bi", "Te", "Cl", "Bi", "Te", "Cl", "Bi", "Te", "Cl", "Bi", "Te", "Cl", "Bi", "Te", "Cl", "Bi", "Te", "Cl", "Bi", "Te"], "cell": [[14.628225, 0.0, 0.0], [-7.31411, 12.668414, 0.0], [0.0, 0.0, 27.480528]], "positions": [[-3.389362, 11.678517, 7.060692], [-1.685858, 10.067241, 8.280415], [-1.700083, 10.05169, 10.790782], [-3.962309, 9.414684, 12.490302], [-3.35226, 11.677119, 13.773531], [0.558219, 10.6993, 7.041026], [2.243732, 9.082426, 8.282802], [2.243914, 9.089438, 10.793736], [-0.004748, 8.439876, 12.478728], [0.589621, 10.723527, 13.747032], [4.491914, 9.740692, 7.06122], [6.179036, 8.108707, 8.278587], [6.166273, 8.133841, 10.788264], [3.917368, 7.464822, 12.466849], [4.487949, 9.737648, 13.781678], [8.427566, 8.777655, 7.063371], [10.122612, 7.146495, 8.265262], [10.11184, 7.159502, 10.774101], [7.837747, 6.503236, 12.415615], [8.405534, 8.751435, 13.775426], [-2.253039, 7.795956, 7.050346], [-0.573159, 6.172889, 8.282328], [-0.565876, 6.171279, 10.793416], [-2.829303, 5.537985, 12.435204], [-2.267571, 7.800041, 13.770195], [1.673585, 6.818534, 7.049756], [3.358964, 5.188861, 8.266536], [3.353225, 5.191351, 10.775787], [1.117285, 4.533676, 12.477234], [1.676037, 6.804539, 13.778608], [5.60267, 5.851776, 7.030482], [7.304219, 4.216035, 8.219238], [7.296097, 4.224469, 10.722998], [5.046379, 3.544072, 12.396199], [5.595797, 5.804881, 13.717577], [9.562831, 4.88051, 7.017825], [11.241154, 3.248785, 8.245391], [11.264882, 3.253156, 10.751782], [9.003738, 2.60392, 12.363242], [9.525661, 4.880512, 13.68909], [-1.122141, 3.900018, 7.049034], [0.546551, 2.275267, 8.293517], [0.562914, 2.262695, 10.804768], [12.955192, 1.63682, 12.471218], [-1.150609, 3.924089, 13.762903], [2.792311, 2.915217, 7.048803], [4.494098, 1.297168, 8.257244], [4.481571, 1.271641, 10.76485], [2.246479, 0.620832, 12.496096], [2.817539, 2.895513, 13.754165], [6.738175, 1.934551, 7.010893], [8.436382, 0.318448, 8.236443], [8.443934, 0.307594, 10.742372], [-1.11871, 12.317557, 12.422881], [6.767159, 1.934038, 13.675965], [10.697213, 0.964399, 7.032309], [5.052859, 12.010524, 8.288926], [5.073889, 12.018052, 10.799979], [2.830651, 11.374934, 12.449931], [10.688546, 1.008373, 13.717189], [-0.004211, -0.005766, 7.078443], [-5.630886, 11.04164, 8.306417], [-5.641459, 11.037446, 10.81906], [6.737491, 10.40191, 12.510235], [-0.00631, 0.007453, 13.804255], [10.026149, 0.151248, 17.051898], [11.289052, 2.265109, 18.680508], [8.864106, 2.269493, 20.479813], [6.497002, 6.506334, 17.04663], [7.661734, 8.630823, 18.640664], [5.214059, 8.621069, 20.400672], [6.41374, 2.331748, 17.097441], [7.648949, 4.403, 18.72399], [5.172342, 4.42656, 20.444043], [-0.930301, 10.78606, 17.000223], [7.624976, 0.182851, 18.687468], [5.168085, 0.181102, 20.439087], [2.778948, 8.624398, 16.96395], [3.989978, 10.723311, 18.621255], [1.544593, 10.693983, 20.390471], [2.779101, 4.428272, 16.996005], [3.999383, 6.516909, 18.614332], [1.532336, 6.517872, 20.343071], [2.741236, 0.229547, 17.000613], [3.968876, 2.303261, 18.665782], [1.507943, 2.298134, 20.404723], [-0.895747, 6.488903, 16.957433], [0.323133, 8.629459, 18.567573], [-2.094199, 8.636109, 20.367129], [-0.936794, 2.242981, 16.99842], [0.316499, 4.389008, 18.588779], [-2.093088, 4.404019, 20.399037], [6.434249, 10.713805, 16.984166], [0.316492, 0.170967, 18.627152], [12.522792, 0.139538, 20.426993], [-4.514261, 8.630896, 16.994886], [-3.341927, 10.756909, 18.623086], [-5.764846, 10.748692, 20.418427], [10.076938, 4.349941, 17.077137], [-3.325838, 6.510836, 18.625189], [8.896776, 6.545234, 20.441615]]}}, "notes_on_the_results": {"warnings": ["One barrier is too near zero for this method to settle the type of alignment."]}, "run_times": ["HSE06 bands of a free sheet in our DFT code, on 12×12 k-points (3 atoms): 20 s on 16 vCPUs (Intel Xeon).", "HSE06 bands of a free sheet with spin–orbit coupling in our DFT code, on 12×12 k-points (3 atoms): 348 s on 16 vCPUs (Intel Xeon).", "r²SCAN bands of a free sheet with spin–orbit coupling in our DFT code, on 24×24 k-points (3 atoms): 67 s on 16 vCPUs (AMD EPYC).", "relaxation in r²SCAN+rVV10, in our DFT code (101 atoms): 97 s on 16 vCPUs (AMD EPYC).", "single point in r²SCAN+rVV10, in our DFT code, 3 runs (36 to 101 atoms): 16 to 48 s each on 16 vCPUs (AMD EPYC)."]}